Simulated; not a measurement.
{"formula": "U2Ir2Sn", "space_group": "P4/mbm", "property": "surface energy and work function", "of": {"face": "(1 0 0)", "termination": "half a plane of Sn, with Ir at 1.04 Å beneath it as cut"}, "method": {"name": "r²SCAN on a slab", "program": "dft", "known_error": "In our r²SCAN tests on four faces of Fe and Ni, work functions were 0.25 to 1.0 eV too low, and Fe's mean surface energy matched measurement; other magnets' are untested."}, "notes": ["The slab was started in the crystal's magnetic order, and no other was tried at the face.", "Its f electrons can settle in other orbitals than the crystal's, which isn't checked directly. In our tests that moved a metal's surface energy by about 0.1 J/m², and made an oxide's far too high.", "The surface stress is rough: in our test on one face of a metal, it went from 0.8 to 1.9 N/m with the mesh and the thickness.", "The moments are sizes, for each element's outermost atoms, however deep those lie. Each is within a sphere whose radius is about 0.4 of its atom's shortest bond, so a change in that bond at the face changes the value by that alone.", "The cut leaves half of one plane on each side, and a face that ends in a whole plane can have very different values.", "The slab is bare and stoichiometric. A learned potential (PET-OMat) chose its cut and starting positions, from which r²SCAN relaxed it. A reconstruction may have been missed, and no other thickness was tried.", "The values leave out spin–orbit coupling.", "The remaining notes are on the crystal's structure and ground state.", "A partly filled 5f shell has several states in r²SCAN, and a calculation can end in one that is up to 0.1 eV per atom above the lowest, with another gap and another ranking of the magnetic orders. In our tests, r²SCAN's volumes for metals with moments on uranium ran from 4% too small to 7% too large.", "DFT can miss strong correlation in the 5f bands of uranium, so the real states at the Fermi level may be quite different.", "r²SCAN can give a metal moments that are too large, or that the real one lacks, and can choose the wrong order."], "caution": "The crystal's structure or ground state is in some doubt; see the notes after the results.", "values": {"surface_energy_J_per_m2": 1.42, "work_function_eV": 4.08, "tensile_surface_stress_averaged_over_directions_N_per_m": 1.1, "outer_atoms_move_out_from_slab_middle_A": {"Sn": -0.15}, "moment_within_spheres_of_topmost_atoms_μB": {"U": 1.94}, "their_moment_within_spheres_in_the_crystal_μB": {"U": 1.77}}, "structure": {"cell": {"a": 7.654, "c": 3.615}, "sites": [["U", "4g", 0.1697, 0.6697, 0], ["Ir", "4h", 0.3649, 0.8649, 0.5], ["Sn", "2b", 0, 0, 0.5]], "relaxed_in": "r²SCAN", "starting_structure": "a calculated one from the Materials Project", "slab": {"atoms": 80, "thickness_A": 15.3, "surface_cell": {"a": 7.23, "b": 15.31, "gamma": 90.0}}}, "ground_state": {"method": "r²SCAN", "program": "dft", "energy_above_hull_meV_per_atom": 21, "magnetic_order": "antiferromagnetic"}, "notes_on_the_results": {"notes": ["The cut breaks 14.5 U–Ir (2.97 Å), 14.5 U–Sn (3.36 Å), 7.2 Ir–Sn (2.99 Å), 3.6 Ir–Ir (2.93 Å) and 3.6 U–U (3.67 Å) bonds per nm², for the two new faces together.", "Another cut of this face gives 1.42 J/m², as the mean of its two sides.", "The remaining notes are on the crystal's structure and ground state.", "The ground state's moments on uranium are the spins alone, without the orbital moments that spin–orbit coupling brings. The real moments on uranium, and their order, may be quite different, and in many such metals they vanish.", "In its magnetic order, a distortion shifts atoms by up to 0.01 Å, which is averaged out in the structure that is given."]}, "run_times": {"this_property": ["The learned potential PET-OMat, first guess at the structure, which DFT may not use (20 atoms): 12 s on 4 vCPUs (AMD EPYC).", "The learned potential PET-OMat, screening and relaxations of candidate slabs, 3 runs (at most 96 atoms): from 76 s (1 face) to 2.8 min (7 faces) on 16 vCPUs, summing to 5.8 min.", "r²SCAN relaxation in a fixed cell, 4 runs (spin-polarised, cell with vacuum): from 5.5 min (40 atoms, 25 k-points, 5 steps) to 20 min (80 atoms, 9 k-points, 9 steps) on 16 vCPUs, summing to 46 min.", "r²SCAN single point, 7 runs (spin-polarised): from 6.0 min (20 atoms, 625 k-points) to 14 min (40 atoms, 288 k-points) on 16 vCPUs, summing to 74 min.", "r²SCAN relaxation in a fixed cell, with its SCF unconverged, 2 runs (40 atoms, 20 k-points, spin-polarised, cell with vacuum): 31 to 38 min each on 16 vCPUs (AMD EPYC).", "r²SCAN relaxation in a fixed cell, unfinished, 2 runs (40 atoms, 20 k-points, spin-polarised, cell with vacuum): 7.5 h each on 32 vCPUs.", "Together these used 532 vCPU-hours.", "These runs were for 6 cuts of its faces together."]}}